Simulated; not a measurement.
{"formula": "TaMoPt2", "space_group": "P4/mmm", "property": "Bader charges", "method": {"name": "r²SCAN, with Bader's analysis of the density", "program": "our DFT code", "known_error": "In our tests on over 100 crystals, our DFT code's and VASP's mean charges of an element differed by 0.01 e in the median, and by about 0.3 e at most, in perchlorates, where our DFT code's match a calculation with all the electrons."}, "notes": ["A Bader charge is not an oxidation state: in a salt it's usually smaller, and in an alloy it also counts how the atoms share the space.", "Our own script averages the atoms' charges, and gives any maximum of the density on a bond between two like atoms of a non-metal or metalloid to those atoms.", "Electrons between the atoms, as in an electride, count as an atom's unless the density has a maximum there.", "The values leave out spin–orbit coupling."], "structure": {"cell": {"a": 3.899, "c": 4.11}, "sites": [["Ta", "1a", 0, 0, 0], ["Mo", "1c", 0.5, 0.5, 0], ["Pt", "2e", 0, 0.5, 0.5]], "relaxed_in": "r²SCAN", "starting_structure": "a calculated one from the Alexandria database"}, "values": {"mean_charges_e": {"Ta": 1.41, "Mo": 0.58, "Pt": -0.99}, "mean_basin_volumes_Å3": {"Ta": 12.7, "Mo": 13.9, "Pt": 17.9}}, "ground_state": {"method": "r²SCAN", "program": "our DFT code", "energy_above_hull_meV_per_atom": 72, "magnetic_order": "none"}, "run_times": {"this_property": ["Our DFT code, r²SCAN single point with Bader charges (4 atoms, 3,168 k-points): 13 s on 4 vCPUs (AMD EPYC)."]}}